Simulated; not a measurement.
{"subject": "A step of wet etching: the Si–O bond of SiF₃–OZr(OH)₃, attacked in water by H₃O⁺ (hydrolysis), with 3 further water molecules", "context": "The cluster is a free molecule that stands for one site of a silicate of Zr, with no lattice to hold it. A metal starts with at most four neighbours here, fewer than it has in many solids, and so may react far more easily than its film. Its levels include its uptake of water, which is taken to be fast, so they aren't like for like with a nonmetal's. It can take up only the case's own few waters, which it shares with any second metal, so it may still have too few. The etchant is met in acid baths. Clusters and etchants are crossed systematically, so this needn't be a workable etch, and one step's rate isn't a film's etch rate.", "cluster_smiles": "[OH][Zr]([OH])([OH])[O:2][Si:1](F)(F)F", "etchant_smiles": "[OH3+:3]", "numbered_atoms": "1 is the centre, 2 leaves it, and 3 or an atom like it attacks. Protons on N, O, S and halogens are free to move, so the names are of the starting forms.", "total_charge": 1, "method": {"search": "A learned potential (OrbMol-v2), with a correction for the solvent that we fitted to DFT, searched at random for the complexes, intermediates and saddles, with protons passing directly or by way of the other molecules. It kept only paths on which the named etchant breaks the named bond, though a water may bind the centre too, and which leave the cluster's other bonds whole. So an attack by another of the molecules, on another bond or on a capping group may be faster. It also left out structures with a further bridge to a metal, which can be much lower. Most of that search ran on a quicker network that we taught to copy the potential, which then refined the lowest. A second search tried more of the waters on each metal, and other ways of sharing them and their protons, at the minima and saddles of the likelier paths, and a third did so again at those that then seemed to decide the barrier. DFT converged those that seemed clearly lower, and ωB97M-V chose among them. B3LYP-D4 binds each of a metal's ligands about 10 kJ/mol more weakly than ωB97M-V. That, and its liking for H₃O⁺, were then allowed for in choosing those forms, the paths and the side wells. All structures are closed shells, so no path by way of radicals, or of the solid's own electrons and holes, was searched.", "structures_and_vibrations": "B3LYP-D4 in PySCF, in a C-PCM continuum of water with SMD's radii (but at least 2 Å for metals), then converged the lowest candidates, followed each saddle downhill to both its ends by relaxations in short steps, and gave the vibrations, by differences of its forces. Its basis is def2-SVP on H to F, and def2-TZVP on heavier atoms without the main groups' f functions, with diffuse functions on N, chalcogens and halogens. Every structure, vibration and energy here is from DFT or beyond. ", "energies": "Final energies are single points by PySCF, in the def2-TZVPD basis with density fitting, in SMD's continuum of water at 25 °C, with SMD18's radii for Br and I and at least 2 Å for each metal. Elements past Kr have def2's scalar-relativistic core potentials, and there is no other relativity, no spin–orbit coupling and no counterpoise correction. The second continuum is C-PCM, with 1.2 times the van der Waals radii (1.32 Å for H, and at least 2.4 Å for metals) and no surface tensions. The values in a vacuum are on the same structures. There most ions with two or more negative charges don't bind their last electrons, which only the basis holds in. CCSD(T) is a composite estimate of its basis limit in a vacuum, with ωB97M-V's solvation energy added: Hartree–Fock in quadruple zeta, MP2's correlation extrapolated from triple and quadruple zeta (both by PySCF), and Psi4's DLPNO-CCSD(T) less its local MP2 in triple zeta, with its normal cut-offs, but for a tight one on pairs and looser ones on triples. The bases are jun-cc-pV(n+d)Z for H, B to F and Al to Cl, cc-pwCVnZ for the d block, and aug-cc-pwCVnZ less its highest diffuse shell for the heavier p block, with core potentials from Cu on. The d block's outer cores and the heavier p block's d shells are correlated, and other cores are frozen. On 14 small reactions of ours, the local approximation was 0.014 eV (0.6% of their mean size) from canonical CCSD(T) on average, and at most 0.04 eV (3%), and bound every complex a little too weakly.", "charges_and_bond_orders": "Charges, Wiberg's bond orders (both in intrinsic atomic orbitals) and frontier levels are ωB97M-V's in SMD. Atoms are numbered by their lines in that point's own structure, and angles are in degrees.", "free_energies": "A free energy adds to each method's energy the zero-point and thermal terms of a rigid rotor and harmonic oscillator, with Grimme's free-rotor entropy for soft modes, at 1 mol/L. Each state is the lowest arrangement that was found for it, with no symmetry number or entropy of conformers, so values are for one bond. Changes of conformer and of hydrogen bonds, the moves of protons away from an intermediate's centre or within the reactants' and products' complexes, and a metal's uptake of water are all taken to be fast.", "barriers_and_rates": "The barrier is the largest rise in free energy along the path, from the separate reactants, their complex, or any intermediate that is reached before that rise's top. B3LYP-D4, with estimated thermal terms, judges which minima off the path are so reached. But where such a minimum seemed deep enough to raise the barrier, and its way in lay within about 30 kJ/mol of that top, ωB97M-V at 25 °C settles it for all methods. Every method's barrier is along the path that is lowest by ωB97M-V, which needn't be its own lowest. Rates are Eyring's, with no tunnelling or recrossing. The continuum is that of pure water at 25 °C at every temperature, which is a rough stand-in for a hot or concentrated bath, and its own entropy is counted in the energy. Bringing molecules together costs a gas's entropy here, so a barrier from the separate reactants probably grows too fast with temperature, by roughly 15 kJ/mol in 100 K, and these rates give no reliable activation energy."}, "known_errors": "These calculations missed their check against measurements, in every method. On 31 measured rates of molecules in water, ωB97M-V's barriers are 13 kJ/mol (17%) off on average, which is over a hundredfold in rate. It orders 49 of 53 clearly different pairs of molecules' rates rightly, but its differences are about as far off as the measured ones are large. Against 19 etch rates of Si, Ge and their compounds, each taken as one site's barrier, it's 27 kJ/mol (30%) off, and orders only 16 of 21 clear pairs rightly, so it doesn't predict selectivities. Its 22 activation energies are 30 kJ/mol (51%) too low on average. No molecule tested an oxidation, fluoride's attack on Si, or any bond of Si or Ge but Si–O, and nothing tested HfO₂, ZrO₂, a low-k film or any III–V compound but AlN. For Si–O bonds, ωB97M-V's barriers are 13 kJ/mol (19%) too high on average for four methylsiloxanes with H₃O⁺ and OH⁻, but 30 (30%) too low against six etch rates of silica. Water's own path also runs in such a bath, so a barrier above water's doesn't mean that this etchant slows the step. In our own tests, three new searches in place of the one, with an earlier and less thorough way of following them up, moved 102 barriers by 4 kJ/mol (6%) on average, 13 of them by over 10, and by at most 26. Converging and vibrating the structures again in a triple-zeta basis on every atom moved 21 smaller cases' barriers by 1.2 kJ/mol (1.4%) on average, and by at most 4. The forces leave out the grid's response. Adding it, on a finer grid, moved 34 structures' free energies by 0.3 kJ/mol on average (0.4% of a typical barrier), and by at most 3.", "separate_reactants": {"about": "The zero of every level is the cluster alone at 1 mol/L, and the etchant together with its waters at 1 mol/L, each in the continuum. Its metal has taken up no more water there, so the other levels include any that it then binds.", "cluster": {"centre": "Si6", "centre's_charge": 2.12, "centre's_neighbours": [{"atoms": "Si6–O5", "group": "O(Zr), which leaves", "length_ang": 1.564, "bond_order": 0.9, "charge": -0.98, "hydrogen_bonds_accepted": 0}, {"atoms": "Si6–F7", "group": "F", "length_ang": 1.594, "bond_order": 0.64, "charge": -0.58, "hydrogen_bonds_accepted": 0, "angle_from_the_leaving_atom": 114}, {"atoms": "Si6–F8", "group": "F", "length_ang": 1.594, "bond_order": 0.64, "charge": -0.58, "hydrogen_bonds_accepted": 0, "angle_from_the_leaving_atom": 113}, {"atoms": "Si6–F9", "group": "F", "length_ang": 1.594, "bond_order": 0.64, "charge": -0.58, "hydrogen_bonds_accepted": 0, "angle_from_the_leaving_atom": 113}], "highest_filled_eV": -11.556, "lowest_empty_eV": 0.479}, "etchant_with_its_waters": {"molecules": "H₃O⁺ + 3 H₂O", "highest_filled_eV": -12.24, "imaginary_modes_counted_as_real_per_cm": ["30i"]}}, "mechanism": "associative: the centre takes a new group, and the bond breaks afterwards", "lowest_path_found": [{"point": "the reactants' complex", "molecules": "SiZrH₈O₆F₃⁺ + 2 H₂O", "free_energy_at_25_C_kJ_per_mol": {"ωB97M-V": -55.3, "PBE0-D3(BJ)": -38.6, "r²SCAN-D4": -48.0, "LC-ωPBE-D3(BJ)": -47.3, "ωB97M-V in C-PCM": -70.7}, "energy_without_thermal_terms_by_ωB97M-V_kJ_per_mol": -134.1, "centre": "Si6", "centre's_charge": 2.1, "centre's_neighbours": [{"atoms": "Si6–O5", "group": "O(Zr), which leaves", "length_ang": 1.563, "bond_order": 0.91, "charge": -0.97, "hydrogen_bonds_accepted": 0}, {"atoms": "Si6–F7", "group": "F", "length_ang": 1.595, "bond_order": 0.64, "charge": -0.58, "hydrogen_bonds_accepted": 0, "angle_from_the_leaving_atom": 114}, {"atoms": "Si6–F8", "group": "F", "length_ang": 1.593, "bond_order": 0.65, "charge": -0.57, "hydrogen_bonds_accepted": 0, "angle_from_the_leaving_atom": 113}, {"atoms": "Si6–F9", "group": "F", "length_ang": 1.6, "bond_order": 0.63, "charge": -0.57, "hydrogen_bonds_accepted": 0, "angle_from_the_leaving_atom": 114}]}, {"point": "saddle 1", "what": "Between the two ends of its descents, Si6–O11 forms and H24 moves from O11 to O4.", "unstable_mode_per_cm": "729i", "that_mode_mostly_changes": ["O4–H24", "O11–H24"], "free_energy_at_25_C_kJ_per_mol": {"ωB97M-V": -13.8, "PBE0-D3(BJ)": 2.4, "r²SCAN-D4": -12.7, "LC-ωPBE-D3(BJ)": -12.9, "ωB97M-V in C-PCM": -24.7}, "energy_without_thermal_terms_by_ωB97M-V_kJ_per_mol": -88.7, "centre": "Si6", "centre's_charge": 2.01, "centre's_neighbours": [{"atoms": "Si6–O5", "group": "O(Zr), which leaves", "length_ang": 1.621, "bond_order": 0.77, "charge": -0.96, "hydrogen_bonds_accepted": 0}, {"atoms": "Si6–F7", "group": "F", "length_ang": 1.681, "bond_order": 0.54, "charge": -0.64, "hydrogen_bonds_accepted": 0, "angle_from_the_leaving_atom": 96}, {"atoms": "Si6–F8", "group": "F", "length_ang": 1.633, "bond_order": 0.59, "charge": -0.6, "hydrogen_bonds_accepted": 0, "angle_from_the_leaving_atom": 122}, {"atoms": "Si6–F9", "group": "F", "length_ang": 1.636, "bond_order": 0.59, "charge": -0.6, "hydrogen_bonds_accepted": 0, "angle_from_the_leaving_atom": 122}, {"atoms": "Si6–O11", "group": "OH₂", "length_ang": 1.879, "bond_order": 0.43, "charge": -0.76, "hydrogen_bonds_accepted": 1, "angle_from_the_leaving_atom": 88}], "other_changing_bonds": [{"atoms": "O4–H24", "length_ang": 1.219, "bond_order": 0.4}, {"atoms": "O11–H24", "length_ang": 1.196, "bond_order": 0.43}]}, {"point": "intermediate 1", "what": "an adduct", "molecules": "SiZrH₁₀O₇F₃⁺ + H₂O", "free_energy_at_25_C_kJ_per_mol": {"ωB97M-V": -45.3, "PBE0-D3(BJ)": -26.1, "r²SCAN-D4": -39.7, "LC-ωPBE-D3(BJ)": -41.7, "ωB97M-V in C-PCM": -47.5}, "energy_without_thermal_terms_by_ωB97M-V_kJ_per_mol": -129.2, "centre": "Si6", "centre's_charge": 1.99, "centre's_neighbours": [{"atoms": "Si6–O5", "group": "O(Zr), which leaves", "length_ang": 1.649, "bond_order": 0.71, "charge": -0.88, "hydrogen_bonds_accepted": 0}, {"atoms": "Si6–F7", "group": "F", "length_ang": 1.638, "bond_order": 0.59, "charge": -0.6, "hydrogen_bonds_accepted": 0, "angle_from_the_leaving_atom": 118}, {"atoms": "Si6–F8", "group": "F", "length_ang": 1.7, "bond_order": 0.51, "charge": -0.65, "hydrogen_bonds_accepted": 0, "angle_from_the_leaving_atom": 93}, {"atoms": "Si6–F9", "group": "F", "length_ang": 1.749, "bond_order": 0.45, "charge": -0.62, "hydrogen_bonds_accepted": 1, "angle_from_the_leaving_atom": 91}, {"atoms": "Si6–O11", "group": "OH", "length_ang": 1.678, "bond_order": 0.68, "charge": -0.89, "hydrogen_bonds_accepted": 1, "angle_from_the_leaving_atom": 121}]}, {"point": "saddle 2", "what": "Between the two ends of its descents, H25 moves from O13 to O5.", "unstable_mode_per_cm": "236i", "that_mode_mostly_changes": ["O5–H25", "O13–H25"], "free_energy_at_25_C_kJ_per_mol": {"ωB97M-V": 1.7, "PBE0-D3(BJ)": 18.5, "r²SCAN-D4": 1.2, "LC-ωPBE-D3(BJ)": 4.4, "ωB97M-V in C-PCM": -2.9}, "energy_without_thermal_terms_by_ωB97M-V_kJ_per_mol": -85.0, "centre": "Si6", "centre's_charge": 1.99, "centre's_neighbours": [{"atoms": "Si6–O5", "group": "O(Zr), which leaves", "length_ang": 1.659, "bond_order": 0.69, "charge": -0.94, "hydrogen_bonds_accepted": 1}, {"atoms": "Si6–F7", "group": "F", "length_ang": 1.7, "bond_order": 0.52, "charge": -0.65, "hydrogen_bonds_accepted": 0, "angle_from_the_leaving_atom": 94}, {"atoms": "Si6–F8", "group": "F", "length_ang": 1.639, "bond_order": 0.6, "charge": -0.6, "hydrogen_bonds_accepted": 0, "angle_from_the_leaving_atom": 119}, {"atoms": "Si6–F9", "group": "F", "length_ang": 1.741, "bond_order": 0.46, "charge": -0.62, "hydrogen_bonds_accepted": 1, "angle_from_the_leaving_atom": 92}, {"atoms": "Si6–O11", "group": "OH", "length_ang": 1.68, "bond_order": 0.68, "charge": -0.89, "hydrogen_bonds_accepted": 1, "angle_from_the_leaving_atom": 116}], "other_changing_bonds": [{"atoms": "O5–H25", "length_ang": 1.348, "bond_order": 0.29}, {"atoms": "O13–H25", "length_ang": 1.113, "bond_order": 0.52}]}, {"point": "intermediate 2", "what": "an adduct", "molecules": "SiZrH₁₀O₇F₃⁺ + H₂O", "free_energy_at_25_C_kJ_per_mol": {"ωB97M-V": -29.7, "PBE0-D3(BJ)": -10.5, "r²SCAN-D4": -23.9, "LC-ωPBE-D3(BJ)": -25.0, "ωB97M-V in C-PCM": -38.9}, "energy_without_thermal_terms_by_ωB97M-V_kJ_per_mol": -117.8, "centre": "Si6", "centre's_charge": 2.03, "centre's_neighbours": [{"atoms": "Si6–O5", "group": "OH(Zr), which leaves", "length_ang": 1.79, "bond_order": 0.51, "charge": -0.84, "hydrogen_bonds_accepted": 0}, {"atoms": "Si6–F7", "group": "F", "length_ang": 1.631, "bond_order": 0.61, "charge": -0.59, "hydrogen_bonds_accepted": 0, "angle_from_the_leaving_atom": 88}, {"atoms": "Si6–F8", "group": "F", "length_ang": 1.673, "bond_order": 0.55, "charge": -0.63, "hydrogen_bonds_accepted": 0, "angle_from_the_leaving_atom": 179}, {"atoms": "Si6–F9", "group": "F", "length_ang": 1.644, "bond_order": 0.58, "charge": -0.58, "hydrogen_bonds_accepted": 1, "angle_from_the_leaving_atom": 90}, {"atoms": "Si6–O13", "group": "OH", "length_ang": 1.672, "bond_order": 0.67, "charge": -0.86, "hydrogen_bonds_accepted": 2, "angle_from_the_leaving_atom": 88}]}, {"point": "saddle 3", "what": "Between the two ends of its descents, Si6–O5 breaks.", "unstable_mode_per_cm": "94i", "that_mode_mostly_changes": ["O5–Si6"], "free_energy_at_25_C_kJ_per_mol": {"ωB97M-V": -11.6, "PBE0-D3(BJ)": 9.6, "r²SCAN-D4": -4.9, "LC-ωPBE-D3(BJ)": -1.1, "ωB97M-V in C-PCM": -26.6}, "energy_without_thermal_terms_by_ωB97M-V_kJ_per_mol": -86.0, "centre": "Si6", "centre's_charge": 2.08, "centre's_neighbours": [{"atoms": "Si6–O5", "group": "OH(Zr), which leaves", "length_ang": 2.496, "bond_order": 0.15, "charge": -0.81, "hydrogen_bonds_accepted": 0}, {"atoms": "Si6–F7", "group": "F", "length_ang": 1.614, "bond_order": 0.61, "charge": -0.6, "hydrogen_bonds_accepted": 0, "angle_from_the_leaving_atom": 173}, {"atoms": "Si6–F8", "group": "F", "length_ang": 1.603, "bond_order": 0.62, "charge": -0.57, "hydrogen_bonds_accepted": 1, "angle_from_the_leaving_atom": 77}, {"atoms": "Si6–F9", "group": "F", "length_ang": 1.597, "bond_order": 0.64, "charge": -0.57, "hydrogen_bonds_accepted": 0, "angle_from_the_leaving_atom": 76}, {"atoms": "Si6–O13", "group": "OH", "length_ang": 1.592, "bond_order": 0.85, "charge": -0.93, "hydrogen_bonds_accepted": 0, "angle_from_the_leaving_atom": 84}], "other_imaginary_modes_counted_as_real_per_cm": ["10i"]}, {"point": "the products' complex", "molecules": "ZrH₁₀O₆²⁺ + SiH₂O₂F₃⁻", "free_energy_at_25_C_kJ_per_mol": {"ωB97M-V": -38.4, "PBE0-D3(BJ)": -19.1, "r²SCAN-D4": -32.5, "LC-ωPBE-D3(BJ)": -34.1, "ωB97M-V in C-PCM": -36.5}, "energy_without_thermal_terms_by_ωB97M-V_kJ_per_mol": -123.7, "centre": "Si6", "centre's_charge": 2.01, "centre's_neighbours": [{"atoms": "Si6–O5", "group": "OH₂(Zr), which leaves", "length_ang": 6.195, "bond_order": 0, "charge": -0.68, "hydrogen_bonds_accepted": 0}, {"atoms": "Si6–F7", "group": "F", "length_ang": 1.717, "bond_order": 0.47, "charge": -0.61, "hydrogen_bonds_accepted": 1}, {"atoms": "Si6–F8", "group": "F", "length_ang": 1.694, "bond_order": 0.52, "charge": -0.65, "hydrogen_bonds_accepted": 0}, {"atoms": "Si6–F9", "group": "F", "length_ang": 1.633, "bond_order": 0.6, "charge": -0.6, "hydrogen_bonds_accepted": 0}, {"atoms": "Si6–O11", "group": "OH", "length_ang": 1.679, "bond_order": 0.67, "charge": -0.88, "hydrogen_bonds_accepted": 1}, {"atoms": "Si6–O13", "group": "OH", "length_ang": 1.676, "bond_order": 0.67, "charge": -0.87, "hydrogen_bonds_accepted": 1}]}], "barrier": {"at_25_C_kJ_per_mol": {"ωB97M-V": 57.0, "PBE0-D3(BJ)": 57.1, "r²SCAN-D4": 49.2, "LC-ωPBE-D3(BJ)": 51.7, "ωB97M-V in C-PCM": 67.7}, "range_over_the_methods_kJ_per_mol": 18.5, "that_range_as_percent_of_ωB97M-V's_barrier": 32, "by_ωB97M-V_it_runs": "from the reactants' complex to saddle 2", "its_parts_by_ωB97M-V_kJ_per_mol": {"energy_in_a_vacuum": 94.5, "the_continuum": -45.5, "zero_point_energy": -3.1, "thermal_enthalpy": -8.0, "minus_T_times_entropy": 19.0}, "the_same_rise_by_the_structures'_B3LYP-D4_kJ_per_mol": 58.4}, "rates": [{"celsius": 25, "barrier_by_ωB97M-V_kJ_per_mol": 57.0, "log10_of_the_rate_per_second_with_1_mol_per_L_of_etchant": {"ωB97M-V": 2.8, "PBE0-D3(BJ)": 2.8, "r²SCAN-D4": 4.2, "LC-ωPBE-D3(BJ)": 3.7, "ωB97M-V in C-PCM": 0.9}}, {"celsius": 80, "barrier_by_ωB97M-V_kJ_per_mol": 60.1, "log10_of_the_rate_per_second_with_1_mol_per_L_of_etchant": {"ωB97M-V": 4.0, "PBE0-D3(BJ)": 4.0, "r²SCAN-D4": 5.1, "LC-ωPBE-D3(BJ)": 4.8, "ωB97M-V in C-PCM": 2.4}}, {"celsius": 160, "barrier_by_ωB97M-V_kJ_per_mol": 64.7, "log10_of_the_rate_per_second_with_1_mol_per_L_of_etchant": {"ωB97M-V": 5.2, "PBE0-D3(BJ)": 5.1, "r²SCAN-D4": 6.1, "LC-ωPBE-D3(BJ)": 5.8, "ωB97M-V in C-PCM": 3.9}}], "net_reaction": {"about": "That bond's reaction with the neutral reagent, between separate molecules in the continuum with no explicit water, each at 1 mol/L but for water, which is pure. Against eight measured equilibria, ωB97M-V's net reactions are 28 kJ/mol (109%) too favourable for the four in which HF replaces a borate's OH, and 6 (47%) off on average for the rest.", "smiles": "O + [OH][Zr]([OH])([OH])[O][Si](F)(F)F >> O[Si](F)(F)F + [OH][Zr]([OH])([OH])[OH]", "free_energy_at_25_C_kJ_per_mol": {"ωB97M-V": 25.9, "PBE0-D3(BJ)": 25.8, "r²SCAN-D4": 23.3, "LC-ωPBE-D3(BJ)": 28.2, "CCSD(T)": 27.8, "ωB97M-V in C-PCM": 22.2}, "energy_without_thermal_terms_by_ωB97M-V_kJ_per_mol": 49.6}, "other_saddles_or_held_points": {"about": "These are the structures' own B3LYP-D4 energies, with no thermal terms, above the reactants' complex. None is on the paths above.", "list": [{"between": ["the reactants' complex", "an adduct"], "is_a_saddle": true, "energy_kJ_per_mol": 28.3, "changing_bonds_ang": ["Si–O 2.28"]}, {"between": ["intermediate 1", "an adduct"], "is_a_saddle": true, "energy_kJ_per_mol": 30.4, "changing_bonds_ang": ["O–H 1.22", "O–H 1.20"]}, {"between": ["intermediate 2", "an adduct"], "is_a_saddle": true, "energy_kJ_per_mol": 47.6, "changing_bonds_ang": ["Si–O 3.05"]}, {"between": ["intermediate 2", "an adduct"], "is_a_saddle": true, "energy_kJ_per_mol": 53.3, "changing_bonds_ang": ["O–H 1.18", "O–H 1.23"]}, {"between": ["the products' complex", "an adduct"], "is_a_saddle": true, "energy_kJ_per_mol": 64.0, "changing_bonds_ang": ["O–Si 2.47"]}, {"between": ["the products' complex", "an adduct"], "is_a_saddle": true, "energy_kJ_per_mol": 72.1, "changing_bonds_ang": ["O–Si 2.65"]}, {"between": ["intermediate 2", "an adduct"], "is_a_saddle": true, "energy_kJ_per_mol": 77.0, "changing_bonds_ang": ["O–H 1.63", "O–H 1.28", "O–H 1.16", "O–H 1.52", "O–H 1.03"]}]}, "starts_in_the_search": 10323, "series": ["SiF₃ bound to a metal through O, in which what changes is the group that leaves", "SiF₃–OZr(OH)₃ with each etchant"], "structures_ang": {"the separate cluster": ["O -0.303 1.540 -2.015", "Zr -0.789 0.687 -0.309", "O -1.140 2.047 1.068", "O -2.361 -0.472 -0.546", "O 0.768 -0.471 0.300", "Si 1.858 -1.507 0.729", "F 2.170 -2.601 -0.387", "F 3.264 -0.834 1.065", "F 1.464 -2.335 2.033", "H -0.682 1.417 -2.898", "H -1.049 3.010 1.025", "H -3.201 -0.481 -0.064"], "the reactants' complex": ["O -0.397 1.314 0.294", "Zr -0.352 -0.865 0.940", "O -1.067 -0.396 2.709", "O -0.418 -2.825 0.958", "O 1.654 -0.564 1.289", "Si 3.172 -0.569 0.920", "F 3.660 -1.905 0.199", "F 4.129 -0.399 2.183", "F 3.591 0.610 -0.077", "O -2.434 -0.838 0.044", "O -3.024 1.763 -0.320", "O 0.255 -1.039 -1.289", "O 1.315 1.393 -1.826", "H -1.291 1.660 0.058", "H -1.250 0.393 3.235", "H -0.369 -3.582 0.359", "H 0.703 -0.246 -1.676", "H -2.808 0.061 -0.152", "H -2.591 -1.390 -0.739", "H -3.281 2.088 -1.198", "H 0.207 1.538 -0.457", "H 1.194 1.929 -2.625", "H 0.771 -1.818 -1.551", "H -3.622 2.203 0.306", "H 2.252 1.483 -1.582"], "saddle 1": ["O -1.728 -0.267 -1.326", "Zr -0.383 -1.175 0.135", "O -0.554 -3.012 -0.506", "O 1.280 -0.690 -1.046", "O -0.001 0.628 0.950", "Si 0.926 1.953 1.077", "F 0.492 2.305 2.662", "F 0.420 3.426 0.589", "F 2.502 1.863 1.504", "O -2.203 -1.395 1.448", "O 1.476 1.673 -0.698", "O 0.848 -1.977 1.828", "O -0.771 1.902 -2.345", "H -1.422 0.602 -1.765", "H -0.471 -3.939 -0.755", "H 1.537 -1.108 -1.880", "H 1.226 -2.872 1.820", "H -2.556 -2.257 1.725", "H -2.428 -0.752 2.140", "H 2.288 2.120 -0.984", "H -2.187 -0.806 -1.991", "H -1.285 2.699 -2.144", "H 1.441 -1.411 2.350", "H 1.495 0.508 -0.969", "H 0.058 1.983 -1.819"], "intermediate 1": ["O 2.359 -1.571 0.595", "Zr 0.196 -1.250 0.168", "O 0.126 -3.063 -0.538", "O -1.936 -0.650 0.083", "O 0.308 -0.131 -1.420", "Si -0.070 1.177 -2.350", "F -0.664 0.918 -3.855", "F 1.497 1.285 -3.000", "F -1.721 1.151 -1.773", "O -0.482 -2.151 2.145", "O 0.030 2.732 -1.728", "O 0.588 0.415 1.557", "O -0.337 2.751 0.986", "H 2.959 -0.839 0.815", "H 0.239 -3.994 -0.302", "H -2.072 0.093 -0.561", "H 0.212 1.346 1.376", "H -0.922 -3.017 2.167", "H -0.867 -1.617 2.860", "H 0.881 3.162 -1.904", "H 2.878 -2.247 0.128", "H -1.285 2.828 1.177", "H 0.820 0.340 2.495", "H -2.472 -0.486 0.875", "H -0.262 2.819 0.001"], "saddle 2": ["O 0.533 -0.278 2.299", "Zr -0.700 -0.899 0.567", "O -0.912 -2.626 1.430", "O 1.166 -1.748 -0.440", "O 0.125 0.917 -0.162", "Si 1.619 1.487 -0.602", "F 1.084 2.014 -2.127", "F 2.023 3.035 -0.249", "F 2.300 1.051 0.939", "O -1.515 -1.448 -1.448", "O 2.662 0.365 -1.292", "O -2.445 0.039 0.899", "O -1.945 2.173 -0.470", "H 1.308 0.266 2.006", "H -0.586 -3.383 1.933", "H 1.865 -1.149 -0.807", "H -1.941 3.022 0.008", "H -2.190 -0.885 -1.862", "H -0.916 -1.747 -2.153", "H 2.654 0.371 -2.261", "H 0.848 -0.940 2.936", "H -2.437 1.498 0.101", "H -3.280 -0.340 1.213", "H 1.610 -2.515 -0.044", "H -0.931 1.716 -0.413"], "intermediate 2": ["O -0.792 2.235 -0.144", "Zr -0.456 0.515 -1.470", "O 0.382 1.375 -3.011", "O -2.329 0.478 -1.973", "O -0.802 -0.837 0.282", "Si 0.023 -1.964 1.402", "F -1.428 -2.284 2.076", "F 0.762 -3.037 2.453", "F 0.492 -2.876 0.117", "O 0.178 -1.478 -2.267", "O -0.117 1.834 2.322", "O 1.551 0.584 -0.423", "O 1.016 -0.702 1.866", "H -1.664 2.661 -0.167", "H 1.256 1.477 -3.412", "H -3.265 0.448 -1.739", "H -1.767 -0.931 0.349", "H 0.357 -2.183 -1.613", "H 0.860 -1.534 -2.957", "H 0.564 2.439 2.656", "H -0.522 2.136 0.834", "H 1.579 0.242 0.504", "H 2.097 1.385 -0.467", "H 0.315 0.953 2.280", "H 1.711 -0.935 2.502"], "saddle 3": ["O -2.048 -1.081 -1.073", "Zr -0.381 -0.921 0.483", "O -1.394 0.694 1.160", "O 0.624 -2.554 -0.769", "O 1.239 -0.261 1.490", "Si 1.937 2.102 1.888", "F 2.571 3.562 2.150", "F 2.467 1.829 0.400", "F 2.757 1.268 2.975", "O 0.582 0.213 -1.251", "O -1.477 0.857 -2.876", "O -1.045 -2.406 1.555", "O 0.377 2.352 2.086", "H -2.010 -0.425 -1.816", "H -2.231 1.060 0.842", "H 1.318 -2.343 -1.415", "H -1.426 0.671 -3.827", "H -0.034 0.606 -1.919", "H 1.246 0.883 -1.016", "H -1.923 1.716 -2.802", "H -2.213 -1.951 -1.472", "H 1.689 -0.801 2.157", "H -1.119 -3.361 1.680", "H 0.834 -3.424 -0.393", "H -0.340 1.716 1.761"], "the products' complex": ["O 0.618 0.166 -1.499", "Zr 1.698 0.263 0.462", "O 2.262 2.114 0.291", "O 2.798 -0.342 1.960", "O 3.217 -0.671 -0.894", "Si -2.956 -0.413 -0.435", "F -1.881 -1.743 -0.282", "F -4.040 0.879 -0.597", "F -4.166 -1.471 -0.716", "O 0.562 -1.668 0.648", "O -2.570 0.021 1.141", "O -0.117 0.993 1.468", "O -2.010 0.134 -1.705", "H -0.382 0.144 -1.591", "H 2.038 3.022 0.053", "H 3.091 -1.187 2.330", "H 4.149 -0.721 -0.624", "H 0.582 -2.121 1.507", "H -0.363 -1.744 0.300", "H 3.201 -0.549 -1.858", "H 0.970 0.664 -2.254", "H -3.107 0.751 1.487", "H -1.022 0.569 1.387", "H -0.251 1.952 1.536", "H -2.320 0.957 -2.113"]}, "run_times": ["search by a learned potential (OrbMol-v2) plus a model of solvation (25 atoms): 661 s on 32 vCPUs (AMD EPYC).", "convergence of saddles, with the descents to their ends, by B3LYP-D4 in C-PCM water, in PySCF, 10 runs (25 atoms): 635 to 1,868 s each on 8 vCPUs (AMD EPYC, Intel Xeon).", "relaxation of the lowest candidates by B3LYP-D4 in C-PCM water, in PySCF, 5 runs (12 to 25 atoms): 662 to 896 s each on 8 vCPUs (AMD EPYC, Intel Xeon).", "search by a learned potential (OrbMol-v2) plus a model of solvation, 5 runs (12 to 25 atoms): 85 to 1,919 s each on 16 vCPUs (AMD EPYC, Intel Xeon).", "vibrations by B3LYP-D4 in C-PCM water, in PySCF, 8 runs (12 to 25 atoms): 173 to 1,951 s each on 16 vCPUs (AMD EPYC, Intel Xeon).", "def2-TZVPD single points in PySCF, in four functionals in SMD water, and in ωB97M-V also in C-PCM and a vacuum, 8 runs (25 atoms): 475 to 1,393 s each on 8 vCPUs (AMD EPYC, Intel Xeon).", "relaxation of the lowest candidates by B3LYP-D4 in C-PCM water, in PySCF, 4 runs (3 to 13 atoms): 16 to 136 s each on 4 vCPUs (AMD EPYC).", "vibrations by B3LYP-D4 in C-PCM water, in PySCF, 4 runs (3 to 13 atoms): 7 to 149 s each on 4 vCPUs (AMD EPYC, Intel Xeon).", "search by a learned potential (OrbMol-v2) plus a model of solvation, 3 runs (3 to 9 atoms): 10 to 228 s each on 4 vCPUs (AMD EPYC).", "def2-TZVPD single points in PySCF, in four functionals in SMD water, and in ωB97M-V also in C-PCM and a vacuum, 5 runs (3 to 13 atoms): 18 to 323 s each on 4 vCPUs (AMD EPYC)."]}